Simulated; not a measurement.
{"formula": "CrSbO4", "space_group": "I4_1md", "property": "electric field gradients and quadrupole couplings", "method": {"name": "r²SCAN+U (U = 1 eV on Cr)", "program": "dft", "known_error": "In our tests on 74 crystals, none a known magnet or with a U, 83 quadrupole couplings lay typically 10% from the measured ones, but small ones can be far off, and in four salts with nearly degenerate d orbitals Fe's Mössbauer splittings were mostly 1.6 to 3 times too large."}, "notes": ["The gradients are for atoms at rest. Vzz is the tensor's principal value of largest size. A coupling is the size of eQVzz/h, for the isotope's tabulated quadrupole moment Q (Stone, IAEA, INDC(NDS)-0833, 2021). A site's number counts its element's sites in the structure's order.", "Spin–orbit coupling is left out, which can move the gradients at and beside Sb. In our tests it moved some heavy elements' by next to nothing, and Bi's in Bi₂Se₃ by over half.", "The gradients are those of the magnetic state, whose order, uneven filling of the orbitals or slight distortion can give a site a gradient or an asymmetry that the structure's symmetry forbids. Where it makes a site's atoms differ, the largest is given. An NQR line leaves out the hyperfine field of that order, which would split it.", "The remaining notes are on the crystal's structure and ground state.", "In our tests on oxides, the gap in r²SCAN with a U missed measured ones by 0.5 eV on average, and was about as often too wide as too narrow.", "r²SCAN+U can choose the wrong magnetic order, or give one to a crystal that really has none."], "caution": "Some of these results are doubtful; see the notes after them.", "structure": {"cell": {"a": 6.512, "c": 6.127}, "sites": [["Cr", "4a", 0, 0, 0], ["Sb", "4a", 0, 0, 0.4874], ["O", "8b", 0, 0.1917, 0.7415], ["O", "8b", 0, 0.1955, 0.2452]], "relaxed_in": "r²SCAN+U (U = 1 eV on Cr)", "starting_structure": "a calculated one from the Alexandria database"}, "values": {"sites": {"Cr": {"Vzz_1e21_V_per_m2": -1.84, "asymmetry": 0.97, "isotope": "53Cr", "quadrupole_coupling_size_MHz": 6.68, "highest_NQR_line_MHz": 3.83}, "Sb": {"Vzz_1e21_V_per_m2": -6.29, "asymmetry": 0.92, "Vzz_axis": "along c", "isotope": "121Sb", "quadrupole_coupling_size_MHz": 82.6, "highest_NQR_line_MHz": 22.1}, "O1": {"Vzz_1e21_V_per_m2": -11.4, "asymmetry": 0.68, "isotope": "17O", "quadrupole_coupling_size_MHz": 7.05, "highest_NQR_line_MHz": 1.97}, "O2": {"Vzz_1e21_V_per_m2": -10.3, "asymmetry": 0.65, "isotope": "17O", "quadrupole_coupling_size_MHz": 6.37, "highest_NQR_line_MHz": 1.79}}}, "ground_state": {"method": "r²SCAN+U", "program": "dft", "energy_above_hull_meV_per_atom": 0, "magnetic_order": "antiferromagnetic"}, "notes_on_the_results": {"notes": ["By Löwdin's projections, Sb's p orbital along the axis of Vzz holds 0.58 electrons, and the two across it 0.58 each on average. These counts move charge from anions to cations, so they compare only between sites with like neighbours, and to about 0.03 electron. In our tests an imbalance of under 0.2 electron followed the gradient poorly.", "Where the asymmetry is near 1, Vzz's sign and axis say little."]}, "run_times": {"this_property": ["r²SCAN+U single point with electric field gradients (12 atoms, 7×7×7 k-mesh, spin-polarised): 23 s on 16 vCPUs (Intel Xeon).", "r²SCAN+U single point (12 atoms, 7×7×7 k-mesh, spin-polarised): 22 s on 16 vCPUs (Intel Xeon).", "Together these used 12 vCPU-minutes."]}}